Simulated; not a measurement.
{"formula": "ScMgRhIr", "space_group": "F-43m", "property": "orbital make-up of the electronic states", "method": {"name": "r²SCAN, with Löwdin's projections of the states", "program": "our DFT code", "known_error": "In our tests on 61 crystals, our DFT code and VASP agreed within 0.05 eV on a centre and 1 point on a share nine times in ten, but another choice of orbitals often changes a share by 10 to 60% of itself, and typically moves a centre by 0.1 eV, or by 0.3 for an early metal's d and 0.7 for a metal's p."}, "notes": ["Our DFT code projects the states on free atoms' orbitals, made orthogonal by Löwdin's method, and our own script averages over energy, so counts and shares are approximate.", "A shell's centre is the mean energy of the middle 80% of its filled states, over all its element's atoms, and its marks are the means around their 10% and 90% points. Its count includes its share of the bonds, so a formally empty shell has one too.", "Energies are from the Fermi level, and states are counted down to −12 eV, or −17 for Sc 3d. A shell may have gaps between its marks, so its centre is a mean and needn't be a level. Weight in a distant band can pull a mark far out, and the centre too.", "Densities of states are of both spins, and are converged to about 5%, except beside narrow peaks and in dips. Those at the Fermi level are averaged over about 0.1 eV, so beside a steep edge they take in its tail.", "The rest of the states lies in shells that aren't named, such as most elements' outer s, or in no orbital, as between the atoms. Most metals' empty p shells aren't projected on, so their neighbours' counts and shares take in part of that weight.", "The d shell of Sc is wide enough to take in part of the neighbours' states, so its weight in the filled states and at the Fermi level can be too high.", "These states are calculated without spin–orbit coupling, which would split Ir 5d."], "values": {"filled_shells": {"Sc 3d": {"electrons_per_atom": 1.9, "centre_eV": -2.48, "lower_mark_eV": -4.2, "upper_mark_eV": -0.7}, "Rh 4d": {"electrons_per_atom": 8.6, "centre_eV": -2.2, "lower_mark_eV": -3.7, "upper_mark_eV": -1.0}, "Ir 5d": {"electrons_per_atom": 8.4, "centre_eV": -2.3, "lower_mark_eV": -3.7, "upper_mark_eV": -1.0}}, "states_at_the_fermi_level_per_eV_per_atom": 0.4, "mean_states_per_eV_per_atom_in_ranges_from_the_fermi_level": {"−1.5 to 0 eV": 0.97, "−0.3 to 0 eV": 0.45, "0 to 0.3 eV": 0.38, "0 to 1.5 eV": 0.33}, "shares_at_the_fermi_level_percent": {"Rh 4d": 22, "Ir 5d": 21, "Sc 3d": 20, "the rest": 37}, "states_at_the_fermi_level_per_eV_per_atom_of_its_element": {"Sc 3d": 0.33, "Rh 4d": 0.36, "Ir 5d": 0.34}}, "structure": {"cell": {"a": 6.301}, "sites": [["Sc", "4a", 0, 0, 0], ["Mg", "4b", 0.5, 0.5, 0.5], ["Rh", "4c", 0.25, 0.25, 0.25], ["Ir", "4d", 0.75, 0.75, 0.75]], "relaxed_in": "r²SCAN", "starting_structure": "a calculated one from the Alexandria database"}, "ground_state": {"method": "r²SCAN", "program": "our DFT code", "energy_above_hull_meV_per_atom": 9, "magnetic_order": "none"}, "notes_on_the_results": {"notes": ["Within 1.5 eV of the Fermi level the density of states, per eV and atom and averaged over about 0.1 eV, is highest (1.95) at the lower end of that range. Within 1.5 eV of the Fermi level it is lowest (0.11) at +0.90 eV."]}, "run_times": {"this_property": ["Our DFT code, r²SCAN single point with density of states (4 atoms, 10×10×10 k-mesh, 18×18×18 k-mesh for the density of states): 16 s on 4 vCPUs (AMD EPYC)."]}}